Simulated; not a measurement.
{"formula": "Ba7BiSb2O2", "space_group": "I4/mmm", "property": "relaxed structure and formation energy", "method": {"name": "r²SCAN+rVV10", "program": "dft"}, "notes": ["A learned potential took the relaxation's first steps, and DFT finished it. No distortion of lower symmetry was looked for, except any that an order of spins or orbitals brings, so the crystal may be unstable against one.", "The values with spin–orbit coupling rest on a further run, with no atom moved. All the others leave it out.", "The hull is built from a list of measured and predicted phases of these elements, in the same method. Most of those were relaxed by a learned potential and then loosely by DFT, which in a few left the potential's cell as it was.", "Without spin–orbit coupling, which lowers free atoms of Tl, Pb, Bi and Po, the cohesive energy is too high.", "The states at the Fermi level are averaged over about 0.1 eV.", "A label such as Ba1 counts that element's sites, in the structure's order.", "The formation energy is relative to bcc Ba, rhombohedral Bi, rhombohedral Sb and O₂ molecules.", "Our list of phases has no other structure of this formula, so none was compared."], "structure": {"cell": {"a": 5.334, "c": 28.865}, "sites": [["Ba", "2a", 0, 0, 0], ["Ba", "4e", 0, 0, 0.2009], ["Ba", "8g", 0, 0.5, 0.0964], ["Bi", "2b", 0, 0, 0.5], ["Sb", "4e", 0, 0, 0.3212], ["O", "4e", 0, 0, 0.0946]], "relaxed_in": "r²SCAN+rVV10", "before_relaxation": {"source": "a calculated one from the Alexandria database", "space_group": "I4/mmm", "cell": {"a": 5.415, "c": 29.397}, "sites": [["Ba", "2a", 0, 0, 0], ["Ba", "4e", 0, 0, 0.2026], ["Ba", "8g", 0, 0.5, 0.0976], ["Bi", "2b", 0, 0, 0.5], ["Sb", "4e", 0, 0, 0.3213], ["O", "4e", 0, 0, 0.0939]]}}, "values": {"formation_energy_eV_per_atom": -1.782, "energy_above_hull_meV_per_atom": 17, "cohesive_energy_eV_per_atom": 4.23, "band_gap_eV": 0.0, "states_at_fermi_level_per_eV_per_atom": 0.38, "unenhanced_sommerfeld_coefficient_mJ_per_K2_per_mol_of_atoms": 0.89, "density_g_per_cm3": 5.85, "volume_Å3_per_atom": 34.21, "magnetic_order": "none", "formation_energy_with_spin_orbit_eV_per_atom": -1.778, "band_gap_with_spin_orbit_eV": 0.0, "states_at_fermi_level_with_spin_orbit_per_eV_per_atom": 0.38, "dimensions_of_bonding": 3, "is_polar": false, "nearest_neighbours_Å": {"Ba–O": 2.67, "Ba–Sb": 3.47, "Ba–Bi": 3.77}, "neighbours": {"Ba1": "2 O at 2.73 Å (180° apart) and 4 Bi at 3.77 Å", "Ba2": "1 O at 3.07 Å and 5 Sb (1 at 3.47 and 4 at 3.83 Å)", "Ba3": "2 O at 2.67 Å (178° apart), 2 Sb at 3.57 Å, 6 Ba (4 at 3.77 and 2 at 3.85 Å) and 2 Bi at 3.85 Å", "Bi": "12 Ba (4 at 3.77 and 8 at 3.85 Å) [cuboctahedron]", "Sb": "9 Ba (1 at 3.47, 4 at 3.57 and 4 at 3.83 Å)", "O": "6 Ba (4 at 2.67, 1 at 2.73 and 1 at 3.07 Å) [OBa₆ octahedron, uneven bonds]"}, "lowest_mixture_of_other_formulas": [{"formula": "Ba4BiSbO", "space_group": "I4mm", "share_of_atoms": 0.583, "formation_energy_eV_per_atom": -1.774, "structure_is_from": "OQMD"}, {"formula": "Ba4Sb2O", "space_group": "I4mm", "share_of_atoms": 0.292, "formation_energy_eV_per_atom": -1.814, "structure_is_by_analogy": true}, {"formula": "BaO", "space_group": "Fm-3m", "share_of_atoms": 0.083, "formation_energy_eV_per_atom": -2.831, "structure_is_from": "the Materials Project"}, {"formula": "Ba", "share_of_atoms": 0.042}], "energy_above_that_mixture_meV_per_atom": 17}, "notes_on_the_results": {"notes": ["The relaxed crystal is itself among the listed phases, one from Alexandria.", "No moments survive from a start with parallel spins.", "Its Fermi level lies about 0.7 eV above a gap of about 0.8 eV, with 1 electron between them for every 12 atoms."], "on_the_method": {"known_error": "On compounds with a large volume per atom in our tests, it missed measured formation enthalpies by 0.06 eV per atom and volumes by 1.7% on average. Its competing phases and elements may have used any of our builds. Put on one zero, their energies agreed within 0.13 meV per atom in nine of ten, but about one magnetic run in fifty ended in another state."}}, "run_times": {"relaxation_and_ground_state": ["The learned potential PET-MAD, first guess at the structure, which DFT may not use (12 atoms): 12 s on 4 vCPUs (AMD EPYC).", "r²SCAN+rVV10 single point, 2 runs (12 atoms): 9 s (100 k-points, light settings) and 20 s (25 k-points, spin-polarised) on 4 vCPUs (AMD EPYC).", "r²SCAN+rVV10 single point, 2 runs (12 atoms): 7 s (100 k-points, spin-polarised, light settings) and 9 s (243 k-points) on 16 vCPUs (AMD EPYC).", "r²SCAN+rVV10 relaxation (12 atoms, 100 k-points, 6 steps): 14 s on 16 vCPUs (AMD EPYC).", "r²SCAN+rVV10 single point with band energies (12 atoms, 128 k-points, bands at 65 k-points): 14 s on 16 vCPUs (AMD EPYC).", "r²SCAN+rVV10 single point with density of states (12 atoms, 49 k-points, 392-point k-mesh for the density of states): 14 s on 16 vCPUs (AMD EPYC).", "r²SCAN+rVV10+SOC single point with density of states (12 atoms, 49 k-points, 392-point k-mesh for the density of states): 33 s on 16 vCPUs (AMD EPYC).", "Together these used 27 vCPU-minutes."]}}